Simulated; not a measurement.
{"formula": "SnS2", "space_group": "P6_3mc", "property": "point defect", "of": {"defect": "Al on Sn's site"}, "method": {"name": "HSE06 supercell at one k-point, with the atoms held where r²SCAN+rVV10 left them after a search in PBEsol, and corrected for its size", "program": "VASP 6.6.1, with our DFT code for the band gap and the permittivities, and pydefect 0.10.1 for the correction", "known_error": "Only two deep acceptors' levels were checked, which were 0.06 and 0.13 eV deeper than measured; it binds localised holes less deeply than our study in r²SCAN, by up to 2 eV in the widest gaps."}, "notes": ["Charges from +1 to −1 were calculated, in a supercell of 54 atoms whose images lie 11.0 Å apart. There, at one mean-value k-point, away from Γ, VASP relaxed seven defect structures with PBEsol, and then, with r²SCAN+rVV10, the best at each charge that the defect held. A relaxation stops, often at its first step in the second functional, once it is predicted to gain under 4 meV more in the first or 8 meV in the second, and that gain is counted. One that runs out of steps may have up to 50 meV left. The size correction (after Kumagai and Oba) uses a static permittivity of 5.5 to 16.8 by axis.", "VASP then ran HSE06 on four of the defect's structures and on the perfect cell, with the atoms held. Those are the states that were stable in r²SCAN or might become so, and the hybrid hasn't tested any other charge. The valence-band top is the perfect cell's highest level, moved by r²SCAN's step from its k-point to the true top, and the gap of 2.2 eV is HSE06's by our DFT code. These values leave out spin–orbit coupling, which hardly changes the ground state's gap.", "This Al has no valence electron left to give once the defect's charge is −1, so at +1 the further holes are on the host's atoms, some of which may have formed a new bond. Only the nearest neighbours are listed, so longer bonds may be left out.", "The remaining notes are on the crystal's structure and ground state.", "The gap in r²SCAN+rVV10 is typically 20 to 30% too narrow, by our tests."], "values": {"host_band_gap_eV": 2.15, "stable_charges": [1, -1], "further_charges_may_be_stable": true, "transition_levels": [{"charges": "+1/-1", "above_valence_band_eV": 0.69, "below_conduction_band_eV": 1.46}]}, "structure": {"cell": {"a": 3.661, "c": 11.943}, "sites": [["Sn", "2b", "1/3", "2/3", 0], ["S", "2a", 0, 0, 0.1227], ["S", "2b", "1/3", "2/3", 0.3774]], "relaxed_in": "r²SCAN+rVV10", "starting_structure": "a calculated one from the Materials Project"}, "ground_state": {"method": "r²SCAN+rVV10", "program": "our DFT code", "energy_above_hull_meV_per_atom": 0, "magnetic_order": "none"}, "notes_on_the_results": {"notes": ["As the Fermi level rises through the gap, the defect's charge goes from +1 to −1. (+1/−1) lies 0.69 eV above the valence-band top and 1.46 eV below the conduction-band bottom. It takes more than one electron at once, but there the charge 0 lies 0.09 eV higher, so near that a negative U isn't shown.", "Counting from the valence-band top, the study from r²SCAN+rVV10's energies, in the same gap, has (+1/0) unsettled at 0.42 eV; (0/−1) at 0.75 eV. That study's energy at a charge of 0 isn't plain r²SCAN's, whose self-interaction tends to spread a carrier. The trapped hole's energy is taken from its orbital, as calculated in the same structure without that carrier.", "At a charge of −1, it has 6 S at 2.45 to 2.48 Å, where Sn had 6 S at 2.57 Å. At a charge of +1, it has 6 S at 2.29 to 2.51 Å, where Sn had 6 S at 2.57 Å, and lies 0.4 Å off the site, and 2 S atoms have moved 0.7 Å towards the defect's site.", "With self-interaction taken out, the study in r²SCAN traps a hole 0.75 eV from the valence-band top, at a charge of 0. Methods can differ by half an eV or more on such a carrier, even on one structure."]}, "run_times": {"this_property": ["Our DFT code, r²SCAN single point, 2 runs (6 atoms): 9 s (98 k-points) and 13 s (400 k-points) on 4 vCPUs (Intel Xeon).", "Our DFT code, r²SCAN single point with band energies, 4 runs (6 atoms): from 7 s (192 k-points, bands at 4 k-points) to 19 s (98 k-points, bands at 64 k-points) on 4 vCPUs, summing to 45 s.", "Our DFT code, HSE06 single point with band energies (6 atoms, 98 k-points, bands at 4 k-points): 38 s on 16 vCPUs (AMD EPYC).", "Our DFT code, r²SCAN DFPT Γ-point phonons, permittivity and Born charges with their ground state (6 atoms, 192 k-points, further k-points of its own for the field's response): 18 s on 16 vCPUs (AMD EPYC).", "pydefect, finite-size charge corrections, 14 runs: 2 to 5 s each on 4 vCPUs (AMD EPYC), summing to 40 s.", "Its runs, timed or not, include those on the perfect crystal, and the semilocal search for the defect's structures."]}}